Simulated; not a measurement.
{"formula": "Na2ZnSe2", "space_group": "Ibam", "property": "refractive index and optical absorption", "method": {"name": "r²SCAN by independent particles, moved to HSE06's gap, without excitons, local fields, phonons or spin–orbit coupling", "program": "dft", "known_error": "In our tests on 54 crystals with direct gaps over 1.2 eV, it missed the refractive index measured below the gap by 3% on average, while Abbe numbers were about a quarter too high, and absorption near the edge was often only half the measured."}, "notes": ["The onsets share the error of HSE06's gap. In our tests on 150 semiconductors to which it gave 1 to 4 eV, HSE06 missed the measured gap by 0.3 eV on average, and was up to about 1 eV too narrow in ionic ones.", "The remaining notes are on the crystal's structure and ground state.", "The gap in r²SCAN is typically 20 to 30% too narrow, by our tests."], "caution": "Some of these results are doubtful; see the notes after them.", "values": {"refractive_index_at_long_wavelengths": 2.18, "electronic_permittivity": 4.76, "refractive_index_at_589_nm": 2.31, "refractive_index_at_589_nm_by_polarisation": {"along a": 2.29, "along b": 2.26, "along c": 2.37}, "birefringence_at_long_wavelengths": 0.091, "birefringence_at_589_nm": 0.104, "abbe_number": 12, "onset_of_direct_absorption_at_1_per_μm_eV": 2.93, "onset_above_band_gap_eV": 0.05, "onset_of_direct_absorption_at_10_per_μm_eV": 3.89, "direct_absorption_at_589_nm_per_μm": 0, "efficiency_of_an_ideal_solar_cell_0.5_μm_thick_by_direct_absorption_percent": 5.4}, "structure": {"cell": {"a": 6.598, "b": 11.713, "c": 6.106}, "sites": [["Na", "8j", 0.1603, 0.3608, 0], ["Zn", "4a", 0, 0, 0.25], ["Se", "8j", 0.2149, 0.1146, 0]], "relaxed_in": "r²SCAN", "starting_structure": "a calculated one from the Materials Project"}, "ground_state": {"method": "r²SCAN", "program": "dft", "energy_above_hull_meV_per_atom": 6, "magnetic_order": "none"}, "notes_on_the_results": {"notes": ["Every transition is moved up by 0.34 eV, which makes the least direct gap 2.88 eV, as in HSE06. That is also its band gap.", "The transition across r²SCAN's least direct gap, at Γ, is allowed: its Kane energy 2|p|²/m is 6.36 eV, as a mean over polarisations (0.00 along a, 9.1 along b and 10 along c). That is summed over the 2 transitions within about 0.03 eV of the lowest. Another strong transition lies only 0.09 eV higher, and isn't counted.", "Some polarisation reaches 1 per μm at 2.90 eV, and at 2.98 eV all of them do, a spread of 0.08 eV. By axis, it is first reached at 2.98 eV along a, 2.90 eV along b and 2.92 eV along c.", "Up to 10 eV, the mean ε₂, smoothed by 0.1 eV, has peaks of 6.1 at 5.0 eV and 8.5 at 6.2 eV.", "Sunlight (AM1.5G) offers 2.5 mA/cm² above the band gap of 2.88 eV, of which a film 500 nm thick on a mirror, with no reflection at its front, absorbs 2.3. With only the radiative loss of a perfect absorber with that gap, a film's efficiency would be 5.4%.", "Spin–orbit coupling, which is left out, narrows the least direct gap by 0.13 eV, and may move the onsets by as much."]}, "run_times": {"this_property": ["HSE06 single point with band energies (10 atoms, 48 k-points, bands at 4 k-points): 21 s on 16 vCPUs (Intel Xeon 6975P-C).", "r²SCAN single point with independent-particle optics (10 atoms, 75 k-points, 106 bands, k·p interpolation between the k-points): 70 s on 4 vCPUs (Intel Xeon).", "r²SCAN single point with independent-particle optics (10 atoms, 75 k-points, 1 k-point for the optics, 20 empty bands): 19 s on 4 vCPUs (Intel Xeon).", "Together these used 12 vCPU-minutes."]}}